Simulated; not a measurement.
{"formula": "Ca5Rh2Zn5", "space_group": "C2/m", "property": "relaxed structure and formation energy", "method": {"name": "r²SCAN", "program": "dft", "known_error": "On alloys and other crystals with few anions or none in our tests, it missed measured formation enthalpies by 0.05 eV per atom and volumes by 1.5% on average. Its competing phases and elements may have used any of our builds. Put on one zero, their energies agreed within 0.13 meV per atom in nine of ten, but about one magnetic run in fifty ended in another state."}, "notes": ["A learned potential took the relaxation's first steps, and DFT finished it. No distortion of lower symmetry was looked for, except any that an order of spins or orbitals brings, so the crystal may be unstable against one.", "The hull is built from a list of measured and predicted phases of these elements, in the same method. Most of those were relaxed by a learned potential and then loosely by DFT, which in a few left the potential's cell as it was.", "In our tests the cohesive energies of 22 transition metals missed by 0.4 eV per atom on average, and a compound carries its elements' errors in proportion.", "The states at the Fermi level are averaged over about 0.1 eV.", "A label such as Ca1 counts that element's sites, in the structure's order.", "The formation energy is relative to fcc Ca, fcc Rh and hcp Zn.", "Our list of phases has no other structure of this formula, so none was compared."], "structure": {"cell": {"a": 15.584, "b": 4.132, "c": 11.462, "beta": 130.82}, "sites": [["Ca", "2a", 0, 0, 0], ["Ca", "4i", 0.2969, 0, 0.4173], ["Ca", "4i", 0.3803, 0, 0.1804], ["Rh", "4i", 0.3924, 0, 0.7447], ["Zn", "2c", 0, 0, 0.5], ["Zn", "4i", 0.0636, 0, 0.3287], ["Zn", "4i", 0.289, 0, 0.8402]], "relaxed_in": "r²SCAN", "before_relaxation": {"source": "a calculated one from the Alexandria database", "space_group": "C2/m", "cell": {"a": 15.62, "b": 4.22, "c": 11.576, "beta": 131.7}, "sites": [["Ca", "2a", 0, 0, 0], ["Ca", "4i", 0.2976, 0, 0.4189], ["Ca", "4i", 0.3787, 0, 0.178], ["Rh", "4i", 0.393, 0, 0.7457], ["Zn", "2c", 0, 0, 0.5], ["Zn", "4i", 0.0621, 0, 0.326], ["Zn", "4i", 0.2858, 0, 0.8379]]}}, "values": {"formation_energy_eV_per_atom": -0.337, "energy_above_hull_meV_per_atom": 71, "cohesive_energy_eV_per_atom": 2.73, "band_gap_eV": 0.0, "states_at_fermi_level_per_eV_per_atom": 0.5, "unenhanced_sommerfeld_coefficient_mJ_per_K2_per_mol_of_atoms": 1.19, "density_g_per_cm3": 4.36, "volume_Å3_per_atom": 23.27, "magnetic_order": "none", "dimensions_of_bonding": 3, "is_polar": false, "nearest_neighbours_Å": {"Rh–Zn": 2.47, "Zn–Zn": 2.72, "Ca–Zn": 2.99, "Ca–Rh": 3.0}, "neighbours": {"Ca1": "4 Rh at 3.04 Å and 6 Zn (2 at 3.21 and 4 at 3.25 Å)", "Ca2": "3 Rh (1 at 3.00 and 2 at 3.04 Å), 7 Zn at 3.03 to 3.36 Å and 3 Ca (2 at 3.69 and 1 at 3.70 Å)", "Ca3": "7 Zn at 2.99 to 3.50 Å, 1 Rh at 3.05 Å and 1 Ca at 3.70 Å", "Rh": "3 Zn (1 at 2.47 and 2 at 2.49 Å) and 6 Ca (1 at 3.00, 4 at 3.04 and 1 at 3.05 Å)", "Zn1": "2 Zn at 2.72 Å (180° apart) and 8 Ca (4 at 3.36 and 4 at 3.50 Å)", "Zn2": "2 Rh at 2.49 Å, 1 Zn at 2.72 Å and 6 Ca at 2.99 to 3.21 Å", "Zn3": "1 Rh at 2.47 Å and 7 Ca at 3.10 to 3.25 Å"}, "lowest_mixture_of_other_formulas": [{"formula": "Ca3RhZn2", "space_group": "Pnma", "share_of_atoms": 0.5, "formation_energy_eV_per_atom": -0.379, "structure_is_from": "Alexandria"}, {"formula": "Ca2RhZn3", "space_group": "P6_3/mmc", "share_of_atoms": 0.5, "formation_energy_eV_per_atom": -0.438, "structure_is_by_analogy": true}], "energy_above_that_mixture_meV_per_atom": 71}, "notes_on_the_results": {"notes": ["No lower state came from starting with parallel spins."]}, "run_times": {"relaxation_and_ground_state": ["The learned potential PET-MAD, first guess at the structure, which DFT may not use (12 atoms): 15 s on 4 vCPUs (AMD EPYC).", "r²SCAN single point, 2 runs (12 atoms): 11 s (120 k-points, light settings) and 29 s (40 k-points, spin-polarised) on 4 vCPUs (AMD EPYC).", "r²SCAN single point, 3 runs (12 atoms): from 9 s (375 k-points) to 15 s (120 k-points, spin-polarised, light settings) on 16 vCPUs (AMD EPYC), summing to 33 s.", "r²SCAN relaxation (12 atoms, 160 k-points, 5 steps): 13 s on 16 vCPUs (AMD EPYC).", "r²SCAN single point with band energies (12 atoms, 180 k-points, bands at 270 k-points): 23 s on 16 vCPUs (AMD EPYC).", "Together these used 22 vCPU-minutes."]}}